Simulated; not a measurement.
{"formula": "EuF2", "space_group": "Fm-3m", "property": "relaxed structure and ground state", "method": {"name": "rVV10", "program": "VASP 6.6.1", "in_general": "The crystal is relaxed with density functional theory in VASP, a plane-wave PAW code, using rVV10, a nonlocal van der Waals functional, with spin. DFT starts from a learned potential's guess (PET-MAD or PET-OMat) where that lies near the starting structure, and from the starting structure too where the guess goes far. A few collinear magnetic orders are tried wherever a moment survives, and the relaxation keeps the starting symmetry unless such an order lowers it. All this is at 0 K, for perfectly ordered crystals, without zero-point energy, spin–orbit coupling or a Hubbard U. VASP gives the energies, forces and stresses, and our own optimiser moves the atoms and the cell, with the stress corrected for the finite cutoff.", "caveats": ["The ground state's runs didn't search the filling of the open d or f shell, so a state of lower energy, perhaps with a gap, may have been missed."]}, "caution": "Some of these results are doubtful; see the notes after them.", "values": {"volume_Å3_per_atom": 16.54, "density_g_per_cm3": 6.36, "formation_energy_eV_per_atom": -3.921, "band_gap_eV": 0.0, "magnetic_order": "ferromagnetic", "net_spin_moment_μB_per_formula_unit": 6.97, "largest_atomic_spin_moment_μB": 6.68}, "structure": {"cell": {"a": 5.833}, "sites": [["Eu", "4a", 0, 0, 0], ["F", "8c", 0.25, 0.25, 0.25]], "relaxed_in": "rVV10", "starting_structure": "a measured one from the Crystallography Open Database", "before_relaxation": {"space_group": "Fm-3m", "cell": {"a": 5.796}, "sites": [["Eu", "4a", 0, 0, 0], ["F", "8c", 0.25, 0.25, 0.25]]}}, "measured": ["Measured at an unlisted temperature: a = 5.796 Å (Naturwissenschaften 26, 495, 1938; COD 1010395). Cells that old were often given in kX units, and so may be 0.2% too short. The relaxed volume is 1.9% larger."], "notes_on_the_results": {"notes": ["Relaxed EuF₂: space group Fm-3m, 3 atoms in the primitive cell, 16.54 Å³ per atom, 6.36 g/cm³", "Neighbours: Eu has 8 F at 2.53 Å [EuF₈ cube]. F has 4 Eu at 2.53 Å.", "Formation energy: −3.921 eV per atom, from bcc Eu (space group Im-3m, antiferromagnetic in rVV10) and F₂ molecules.", "Magnetism: undecided, since the lowest states are too close to rank with confidence. One has opposed spins and no net moment, and the results here are for another, which is ferromagnetic, with a net moment of 6.97 μB per formula unit (μ₀M = 1.638 T). The moments within atomic spheres, whose radii are about 0.4 of each atom's shortest bond and so grow with it, are Eu 6.68 μB.", "This is the lowest state found from 12 collinear starts. On the structure relaxed from parallel spins, rougher runs with fewer k-points give the states these energies in meV per Eu, by the share of Eu–Eu pairs that are opposed: 2/3 at 4.12 Å and 1/3 at 5.83 Å, −1.1; parallel, 0; half at 4.12 Å and all at 5.83 Å, +1.0; 2/3 at 4.12 Å and none at 5.83 Å, +1.4. With the full k-points, and relaxed only where that promised a gain, the best other state lies 0.6 meV per Eu higher.", "Band gap (rVV10): none, as the valence and conduction bands overlap, by at least 0.39 eV. The density of states at the Fermi level, averaged over about 0.1 eV, is 0.47 per eV per atom. Its spin polarisation is 93%, in favour of the majority spin. But rVV10 puts europium's filled 4f states too high, which often closes a gap, and makes what is said of the two spins unreliable. The electrons here nearly fill whole bands, so the real crystal may well be a semiconductor."], "on_the_method": {"caveats": ["The density of states at the Fermi level, averaged over about 0.1 eV, is 0.47 per eV per atom. Its spin polarisation is 93%, in favour of the majority spin. But rVV10 puts europium's filled 4f states too high, which often closes a gap, and makes what is said of the two spins unreliable."]}}, "run_times": {"this_calculation": ["VASP, rVV10 single point, 18 runs (spin-polarised): from 19 s (3 atoms, 5×5×5 k-mesh, light settings) to 7.8 min (12 atoms, 864 k-points) on 16 vCPUs, summing to 32 min.", "The learned potential PET-OMat, finite-difference Hessian to precondition DFT's relaxation, 3 runs (3 atoms): 9 to 14 s each on 4 vCPUs (Intel Xeon), summing to 32 s.", "VASP, rVV10 relaxation, 3 runs (3 atoms, spin-polarised, 3 steps): from 93 s (7×7×7 k-mesh) to 3.2 min (3,456 k-points) on 16 vCPUs, summing to 7.4 min.", "VASP, rVV10 single point with band energies (3 atoms, 3,456 k-points, bands at 96 k-points, spin-polarised): 74 s on 16 vCPUs (AMD EPYC).", "Together these used 11 vCPU-hours."]}}